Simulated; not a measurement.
{"film": "amorphous InGaZnO₄", "defect": "an oxygen vacancy", "method": "Plane-wave PAW DFT in VASP 6.6.1, with the potentials In_d, Ga_d_GW, Zn, O and H, at 450 eV, in a periodic amorphous cell of about 72 metal atoms, made self-consistent at the one k-point (¼, ¼, ¼). Each run begins with a rough one in PBEsol, which in a charged cell gives a BRMIX warning, as it starts from neutral atoms. Every run is a single point at a structure that r²SCAN relaxed in our DFT code, in a cell that a learned potential had quenched. A defect's structure is a minimum from a search about one site. It needn't be the lowest there, nor its charge the stable one. The cell has one defect for about 100 O, and a uniform background cancels any charge. Its O are matched to the perfect film's by the least movement, which also names any vacant site, and a distance from the defect is from the nearest of that site and its H. r²SCAN and LAK are meta-GGAs, and HSE06 is a screened hybrid. A quadrupole coupling, as NMR sees it, is C_Q = eQV_zz/h, where V_zz is the largest principal value in size of the electric field gradient at the nucleus, with the atoms at rest and no spin. η is that tensor's asymmetry, from 0 to 1, and near 1 the sign of C_Q means little. Q is 2.85783 for ²H, −25.58 for ¹⁷O, 772 for ¹¹⁵In, 107 for ⁷¹Ga and 122 for ⁶⁷Zn, in mb (Pyykkö, Mol. Phys. 116, 1328, 2018), the last good to 8%. The cores are frozen, so their polarisation is left out. The atoms described are any H, any hydroxyl's O, the nearest metal to any H on metal and, where electrons are trapped, the nearby metal or pair of metals whose spheres gain most s electrons in r²SCAN. Beside an H, those must also match the metals that hold the electrons in our DFT code. If that leaves no O or no metal, the most changed one is added, which is that within 4 Å whose 1s level the defect moves most, up or down. In, Ga and Zn count as bonded to O within 2.65, 2.35 and 2.5 Å, and to H within 2.45, 2.2 and 2.25, and H to O within 1.3.", "film's_making": "The film is modelled by 8 cubic, periodic and stoichiometric cells of 168 atoms, with no surface and no hydrogen of their own. A learned potential cooled each from a melt, at 10 K/ps from 1,900 to 700 K, at no pressure. r²SCAN relaxed the cells to zero pressure, though a cube keeps a shear stress of about 1 GPa, and aged them: it put a vacancy (neutral, and +2) or a proton at each O, or a hydride beside each metal atom, relaxed, undid that and relaxed again, and kept any form that was over 0.04 eV lower with no O–O or metal–metal bond. A wider search can still find lower ones. A sputtered or ALD film isn't made so, and its structure may differ.", "known_errors": "Against PySCF's r²SCAN with all electrons in 11 small molecules, the gradients at In, Ga and Zn were on average 10 to 12% too small with the usual potentials, and 2 to 4% with semicore ones, which free the next s and p shells. With either they were about 4% too small at O, and 3% too large at H. In four cells of amorphous InGaZnO₄, semicore potentials raised In's by 10%, Ga's by 9% and Zn's by 4%. No value here is corrected for that. In five defects' cells with the usual potentials, a cutoff of 600 eV or four k-points moved an element's in r²SCAN by under 1% on average. No larger cell was tried, and no second code has repeated a film.", "lab_check": "Against seven measured couplings of Zn, Ga and O in crystalline oxides and hydroxides, r²SCAN's median miss was 20%, which misses our bar of 15%, LAK's 20% and HSE06's 18%. r²SCAN's were 20 to 26% too small at three Ga, 43% at the one Zn, and up to 17% too large at three O. With semicore potentials, which we tried afterwards, its median miss was 18%. We found none at In or H, or in a film.", "series": "Quadrupole couplings: oxygen vacancies in amorphous InGaZnO₄", "cell": {"name": "cell 4, site 106", "atoms_with_no_defect": "In24 Ga24 Zn24 O96", "side_Å": 12.96, "film's_density_g/cm³": 5.84}, "charge": "0", "metals_about_the_vacant_site_in_the_perfect_film": "GaZn3", "atoms_within_4_Å_of_the_defect_or_described_below,_by_their_numbers_in_this_cell,_xyz_in_Å": "the vacant site: 0.00 0.00 0.00; Ga 34: -0.23 1.30 0.77; Zn 60: -0.75 -1.06 0.82; Zn 63: -1.23 -0.17 -2.28; Zn 67: 2.29 -1.13 0.85; O 103: -0.88 -2.50 -0.56; O 164: -0.23 2.75 -0.40; O 107: 1.86 -2.03 -0.82; O 142: 0.95 -1.66 2.34; O 110: 0.45 -0.65 -2.97; O 146: 0.99 2.13 2.01; O 81: -2.53 -1.01 1.60; O 112: -1.62 2.01 1.97; O 128: -2.91 -1.02 -1.66; Ga 33: 0.65 -3.49 -0.74; O 94: -1.73 1.64 -2.81; Ga 41: 2.23 -1.29 -2.64; Ga 38: -0.64 2.96 -2.16; Ga 36: -3.02 0.72 2.08; O 153: 2.66 2.60 -0.43; O 162: 3.68 0.06 1.24; O 156: 3.28 0.23 -2.26", "nuclei": [{"nucleus": "¹⁷O of atom 112", "is": "the most changed O within 4 Å", "neighbours_(and_how_many_O_each_metal_has)": "Ga at 1.91 Å (4 O), Ga at 1.96 Å (5 O), Ga at 1.97 Å (3 O), In at 2.47 Å (6 O)", "from_the_defect_Å": 3.25, "in_the_perfect_film": "Ga at 1.86 Å (4 O), Ga at 1.90 Å (4 O), Ga at 2.00 Å (5 O)", "moved_from_there_Å": 0.09, "in_the_perfect_film_in_r²SCAN": {"C_Q_MHz": 3.57, "η": 0.19}, "C_Q_MHz": {"r²SCAN": -2.64, "LAK": -2.53, "HSE06": -2.72}, "η": {"r²SCAN": 0.88, "LAK": 0.85, "HSE06": 0.86}}, {"nucleus": "⁷¹Ga of atom 34", "is": "a metal with a share of the trapped electrons", "neighbours": "O at 1.85, 1.93 and 1.97 Å; nearest metal Zn at 2.42 Å", "from_the_defect_Å": 1.53, "in_the_perfect_film": "O at 1.81, 1.81, 1.86 and 1.87 Å; nearest metal Ga at 2.85 Å", "moved_from_there_Å": 0.3, "s_electrons_gained_in_r²SCAN": 0.11, "in_the_perfect_film_in_r²SCAN": {"C_Q_MHz": 17.2, "η": 0.66}, "C_Q_MHz": {"r²SCAN": -30.0, "LAK": -31.3, "HSE06": -31.5}, "η": {"r²SCAN": 0.53, "LAK": 0.52, "HSE06": 0.52}}, {"nucleus": "⁶⁷Zn of atom 60", "is": "a metal with a share of the trapped electrons", "neighbours": "O at 1.94, 2.00 and 2.36 Å; nearest metal Ga at 2.42 Å", "from_the_defect_Å": 1.54, "in_the_perfect_film": "O at 1.89, 2.00, 2.02 and 2.06 Å; nearest metal Zn at 2.88 Å", "moved_from_there_Å": 0.52, "s_electrons_gained_in_r²SCAN": 0.08, "in_the_perfect_film_in_r²SCAN": {"C_Q_MHz": -17.7, "η": 0.72}, "C_Q_MHz": {"r²SCAN": 26.3, "LAK": 26.9, "HSE06": 27.4}, "η": {"r²SCAN": 0.45, "LAK": 0.47, "HSE06": 0.48}}], "other_atoms_within_4_Å": {"columns": "the atom (and its neighbours), its distance from the defect in Å, C_Q in MHz in the perfect film in r²SCAN, the same here in r²SCAN, LAK and HSE06, and η here in r²SCAN", "rows": ["Zn 63 (3 O, was 4 O) 2.60 -19.2 46.9 47.6 47.2 0.35", "Zn 67 (4 O) 2.69 27.0 27.8 28.3 28.3 0.91", "O 103 (Ga2Zn) 2.71 5.75 5.76 5.40 5.94 0.28", "O 164 (InGa2) 2.78 5.30 5.43 5.07 5.61 0.43", "O 107 (InGa2Zn) 2.87 2.99 3.68 3.53 3.70 0.29", "O 142 (InGaZn2) 3.02 3.36 3.25 2.99 3.42 0.78", "O 110 (InGaZn) 3.07 4.89 5.17 4.71 5.45 0.63", "O 146 (In2Ga2) 3.09 2.37 1.92 1.78 2.07 0.97", "O 81 (GaZn2) 3.16 5.52 4.93 4.61 5.09 0.42", "O 128 (InGaZn2) 3.50 1.52 -1.80 -1.73 -1.81 0.47", "Ga 33 (4 O) 3.63 -24.3 -23.7 -23.7 -24.6 0.49", "O 94 (InGaZn) 3.68 5.27 4.90 4.54 5.11 0.26", "Ga 41 (5 O) 3.68 9.1 6.7 6.7 7.0 0.41", "Ga 38 (4 O) 3.72 -11.7 8.6 8.7 9.2 0.67", "Ga 36 (4 O) 3.74 -14.7 15.2 15.2 15.7 0.87", "O 153 (In2Ga) 3.74 5.00 5.23 4.84 5.46 0.24", "O 162 (InGaZn) 3.88 5.40 5.26 4.90 5.44 0.26", "O 156 (In2Ga) 3.99 5.27 5.46 5.07 5.72 0.52"]}, "run_times": ["r²SCAN ground state, with core levels and field gradients, in VASP, 2 runs (167 to 168 atoms): 507 to 1,881 s each on 16 vCPUs (Intel Xeon).", "LAK ground state, with core levels and field gradients, in VASP (167 atoms): 571 s on 16 vCPUs (Intel Xeon).", "HSE06 ground state, with core levels and field gradients, in VASP (167 atoms): 3,789 s on 16 vCPUs (Intel Xeon)."]}